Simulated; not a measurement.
{"material": "amorphous Al₂Zn₂O₅ on 4H-SiC", "family": "amorphous insulators on GaN and silicon carbide", "design": {"channel": "4H-SiC", "host": "Al", "guest": "Zn", "share": 0.5, "nitrogen": 0}, "what": "one periodic stack of amorphous Al₂Zn₂O₅ and 4H-SiC(0001), with two interfaces", "formula": "Al28Zn28C120H24O82Si120", "method": "Quenched from the melt with the learned potential PET-MAD, and partly relaxed in r²SCAN with the channel's inner planes held. The barriers use this stack's line-up, HSE06 edges for the channel, and dielectric-dependent PBE0 edges for the vibrating glass. The channel is two mirrored halves, whose backs are capped with hydrogen and face each other across a gap.", "check_against_measurements": {"summary": "Barriers for holes were compared with 18 photoemission values from three groups, mostly of simple oxides on GaN. A change of insulator within one group's values was 0.63 eV off, against 1.03 eV for predicting no change, but among the metal oxides alone it was hardly better than predicting no change. Barriers for electrons failed the same check (1.6 eV off, no better than no change), and oxynitrides, the interface's own dipole and the other properties are unchecked.", "properties": {"barrier for holes": {"bar": "missed, with an error in a change of 0.63 eV, where 0.5 was allowed and predicting no change gives 1.03", "least_change_taken_as_resolved": "0.65 eV"}}, "failed": {"barrier for electrons": "an error in a change of 1.63 eV, against a bar of 0.50 and 1.60 for predicting no change"}}, "known_limit": "Against 12 measured cases on GaN and SiC, ten of this method's conduction edges were within about 0.8 eV, as often high as low. MgO's was about 3 eV too low, and that of an oxide of Al and Ti 1.5 eV too high. So a change in the barrier for electrons between insulators was no better than predicting none.", "caveats": ["By our own rule, a cell is partly crystallised if its cations' strongest Bragg peak is over half a perfect crystal's. Glassy ones have 0.15 to 0.4 of it, and some lie between.", "The hybrid's gaps of these glasses can miss those of real films by about 2 eV either way. Silica's is 9.9 eV against a measured 8.9 (Afanas'ev and Stesmans, 2000), and MgO's barriers on GaN are 2.3 eV for holes and 0.1 for electrons, against a measured 1.2 and 2.8 (Supardan and colleagues, 2019)."], "against_photoemission": "This very pair wasn't compared. In the check's Al₂O₃ on 4H-SiC, the insulator's conduction edge over the channel's valence edge is 0.82 eV below one group's measured value, and the barrier for holes is 0.71 eV above one group's measured value. In the check's Al₂Hf₂O₇ on 4H-SiC, the insulator's conduction edge over the channel's valence edge is 0.24 eV below one group's measured value, and the barrier for holes is 1.01 eV above one group's measured value. This design may miss by another amount.", "quench_ps": 13.8, "partly_crystallised": false, "strongest_bragg_peak_of_the_cations": 0.292, "barriers_ev": {"electrons": -0.216, "holes": 2.38}, "r2scan_gap_at_one_k_point_ev": 1.676, "largest_force_left_ev_angstrom": 0.084, "structure_from_learned_potential": {"lattice_angstrom": [[9.228, 5.328, 0.0], [-9.228, 5.328, 0.0], [0.0, 0.0, 47.328]], "sites_fractional": [["Si", 0.0014, 0.5023, 0.5784], ["Si", 0.1665, 0.8348, 0.578], ["Si", 0.0031, 0.0006, 0.5795], ["Si", 0.1669, 0.3372, 0.5785], ["Si", 0.3325, 0.6688, 0.5787], ["Si", 0.3346, 0.1691, 0.5772], ["Si", 0.497, 0.5009, 0.5798], ["Si", 0.6685, 0.8396, 0.58], ["Si", 0.5, 0.0027, 0.5779], ["Si", 0.6668, 0.3335, 0.5792], ["Si", 0.8382, 0.6688, 0.5803], ["Si", 0.8301, 0.1677, 0.5802], ["C", 0.1665, 0.6683, 0.5653], ["C", 0.333, 0.0009, 0.5651], ["C", 0.167, 0.1693, 0.5658], ["C", 0.3333, 0.5032, 0.5652], ["C", 0.5004, 0.8352, 0.566], ["C", 0.5021, 0.3367, 0.5658], ["C", 0.6683, 0.6694, 0.568], ["C", 0.8361, 0.0038, 0.5668], ["C", 0.6664, 0.1678, 0.5653], ["C", 0.8336, 0.5007, 0.5664], ["C", 0.0006, 0.8343, 0.5653], ["C", 0.9978, 0.3335, 0.5664], ["Si", 0.1664, 0.6667, 0.5256], ["Si", 0.3332, 1.0, 0.5254], ["Si", 0.1664, 0.167, 0.5258], ["Si", 0.3335, 0.5007, 0.5257], ["Si", 0.5002, 0.8334, 0.5259], ["Si", 0.5006, 0.3342, 0.5258], ["Si", 0.667, 0.6673, 0.5267], ["Si", 0.8338, 0.0008, 0.5263], ["Si", 0.6667, 0.1668, 0.5257], ["Si", 0.8332, 0.5002, 0.5261], ["Si", 0.9998, 0.8333, 0.5257], ["Si", 0.9992, 0.333, 0.526], ["C", 0.1667, 0.5, 0.5126], ["C", 0.3333, 0.8333, 0.5126], ["C", 0.1667, 1.0, 0.5126], ["C", 0.3333, 0.3333, 0.5126], ["C", 0.5, 0.6667, 0.5126], ["C", 0.5, 0.1667, 0.5126], ["C", 0.6667, 0.5, 0.5126], ["C", 0.8333, 0.8333, 0.5126], ["C", 0.6667, 1.0, 0.5126], ["C", 0.8333, 0.3333, 0.5126], ["C", 0.0, 0.6667, 0.5126], ["C", 0.0, 0.1667, 0.5126], ["Si", 0.1667, 0.5, 0.4726], ["Si", 0.3333, 0.8333, 0.4726], ["Si", 0.1667, 1.0, 0.4726], ["Si", 0.3333, 0.3333, 0.4726], ["Si", 0.5, 0.6667, 0.4726], ["Si", 0.5, 0.1667, 0.4726], ["Si", 0.6667, 0.5, 0.4726], ["Si", 0.8333, 0.8333, 0.4726], ["Si", 0.6667, 1.0, 0.4726], ["Si", 0.8333, 0.3333, 0.4726], ["Si", 0.0, 0.6667, 0.4726], ["Si", 0.0, 0.1667, 0.4726], ["C", 0.1667, 0.6667, 0.4593], ["C", 0.3333, 0.0, 0.4593], ["C", 0.1667, 0.1667, 0.4593], ["C", 0.3333, 0.5, 0.4593], ["C", 0.5, 0.8333, 0.4593], ["C", 0.5, 0.3333, 0.4593], ["C", 0.6667, 0.6667, 0.4593], ["C", 0.8333, 0.0, 0.4593], ["C", 0.6667, 0.1667, 0.4593], ["C", 0.8333, 0.5, 0.4593], ["C", 0.0, 0.8333, 0.4593], ["C", 0.0, 0.3333, 0.4593], ["Si", 0.1667, 0.6667, 0.4194], ["Si", 0.3333, 0.0, 0.4194], ["Si", 0.1667, 0.1667, 0.4194], ["Si", 0.3333, 0.5, 0.4194], ["Si", 0.5, 0.8333, 0.4194], ["Si", 0.5, 0.3333, 0.4194], ["Si", 0.6667, 0.6667, 0.4194], ["Si", 0.8333, 0.0, 0.4194], ["Si", 0.6667, 0.1667, 0.4194], ["Si", 0.8333, 0.5, 0.4194], ["Si", 0.0, 0.8333, 0.4194], ["Si", 0.0, 0.3333, 0.4194], ["C", 1.0, 0.5, 0.4062], ["C", 0.1667, 0.8333, 0.4062], ["C", 0.0, 0.0, 0.4062], ["C", 0.1667, 0.3333, 0.4062], ["C", 0.3333, 0.6667, 0.4062], ["C", 0.3333, 0.1667, 0.4062], ["C", 0.5, 0.5, 0.4062], ["C", 0.6667, 0.8333, 0.4062], ["C", 0.5, 1.0, 0.4062], ["C", 0.6667, 0.3333, 0.4062], ["C", 0.8333, 0.6667, 0.4062], ["C", 0.8333, 0.1667, 0.4062], ["Si", 1.0, 0.5, 0.3662], ["Si", 0.1667, 0.8333, 0.3662], ["Si", 0.0, 0.0, 0.3662], ["Si", 0.1667, 0.3333, 0.3662], ["Si", 0.3333, 0.6667, 0.3662], ["Si", 0.3333, 0.1667, 0.3662], ["Si", 0.5, 0.5, 0.3662], ["Si", 0.6667, 0.8333, 0.3662], ["Si", 0.5, 1.0, 0.3662], ["Si", 0.6667, 0.3333, 0.3662], ["Si", 0.8333, 0.6667, 0.3662], ["Si", 0.8333, 0.1667, 0.3662], ["C", 0.1667, 0.6667, 0.3529], ["C", 0.3333, 0.0, 0.3529], ["C", 0.1667, 0.1667, 0.3529], ["C", 0.3333, 0.5, 0.3529], ["C", 0.5, 0.8333, 0.3529], ["C", 0.5, 0.3333, 0.3529], ["C", 0.6667, 0.6667, 0.3529], ["C", 0.8333, 0.0, 0.3529], ["C", 0.6667, 0.1667, 0.3529], ["C", 0.8333, 0.5, 0.3529], ["C", 0.0, 0.8333, 0.3529], ["C", 0.0, 0.3333, 0.3529], ["H", 0.1667, 0.6667, 0.3303], ["H", 0.3333, 0.0, 0.3303], ["H", 0.1667, 0.1667, 0.3303], ["H", 0.3333, 0.5, 0.3303], ["H", 0.5, 0.8333, 0.3303], ["H", 0.5, 0.3333, 0.3303], ["H", 0.6667, 0.6667, 0.3303], ["H", 0.8333, 0.0, 0.3303], ["H", 0.6667, 0.1667, 0.3303], ["H", 0.8333, 0.5, 0.3303], ["H", 0.0, 0.8333, 0.3303], ["H", 0.0, 0.3333, 0.3303], ["Si", 0.9961, 0.5047, 0.9981], ["Si", 0.1659, 0.8395, 0.9994], ["Si", 0.9982, 0.0083, 0.9991], ["Si", 0.1624, 0.337, 0.0002], ["Si", 0.3329, 0.6701, 0.9995], ["Si", 0.3292, 0.1725, 0.0003], ["Si", 0.5003, 0.5023, 0.0003], ["Si", 0.6657, 0.8345, 0.9975], ["Si", 0.4964, 0.0033, 0.9982], ["Si", 0.6667, 0.3392, 0.0012], ["Si", 0.8349, 0.6736, 0.0021], ["Si", 0.8308, 0.1699, 0.9991], ["C", 0.1645, 0.67, 0.0121], ["C", 0.3321, 0.0047, 0.0127], ["C", 0.1625, 0.1706, 0.0137], ["C", 0.3323, 0.5024, 0.0126], ["C", 0.5, 0.8377, 0.0119], ["C", 0.4989, 0.3362, 0.0138], ["C", 0.6653, 0.6695, 0.0133], ["C", 0.8305, 0.0023, 0.0124], ["C", 0.6639, 0.169, 0.0122], ["C", 0.8335, 0.5051, 0.014], ["C", 0.001, 0.842, 0.0128], ["C", 0.9968, 0.3386, 0.0128], ["Si", 0.1661, 0.667, 0.0526], ["Si", 0.3333, 0.0006, 0.0528], ["Si", 0.1654, 0.167, 0.0533], ["Si", 0.3331, 0.5003, 0.053], ["Si", 0.5004, 0.8345, 0.0524], ["Si", 0.4998, 0.3338, 0.0534], ["Si", 0.6661, 0.6672, 0.0532], ["Si", 0.8328, 0.0002, 0.0526], ["Si", 0.6659, 0.1664, 0.0527], ["Si", 0.8337, 0.5007, 0.0535], ["Si", 0.0006, 0.8356, 0.0531], ["Si", 0.9994, 0.3345, 0.0528], ["C", 0.1667, 0.5, 0.0664], ["C", 0.3333, 0.8333, 0.0664], ["C", 0.1667, 1.0, 0.0664], ["C", 0.3333, 0.3333, 0.0664], ["C", 0.5, 0.6667, 0.0664], ["C", 0.5, 0.1667, 0.0664], ["C", 0.6667, 0.5, 0.0664], ["C", 0.8333, 0.8333, 0.0664], ["C", 0.6667, 1.0, 0.0664], ["C", 0.8333, 0.3333, 0.0664], ["C", 0.0, 0.6667, 0.0664], ["C", 0.0, 0.1667, 0.0664], ["Si", 0.1667, 0.5, 0.1064], ["Si", 0.3333, 0.8333, 0.1064], ["Si", 0.1667, 1.0, 0.1064], ["Si", 0.3333, 0.3333, 0.1064], ["Si", 0.5, 0.6667, 0.1064], ["Si", 0.5, 0.1667, 0.1064], ["Si", 0.6667, 0.5, 0.1064], ["Si", 0.8333, 0.8333, 0.1064], ["Si", 0.6667, 1.0, 0.1064], ["Si", 0.8333, 0.3333, 0.1064], ["Si", 0.0, 0.6667, 0.1064], ["Si", 0.0, 0.1667, 0.1064], ["C", 0.1667, 0.6667, 0.1197], ["C", 0.3333, 0.0, 0.1197], ["C", 0.1667, 0.1667, 0.1197], ["C", 0.3333, 0.5, 0.1197], ["C", 0.5, 0.8333, 0.1197], ["C", 0.5, 0.3333, 0.1197], ["C", 0.6667, 0.6667, 0.1197], ["C", 0.8333, 0.0, 0.1197], ["C", 0.6667, 0.1667, 0.1197], ["C", 0.8333, 0.5, 0.1197], ["C", 0.0, 0.8333, 0.1197], ["C", 0.0, 0.3333, 0.1197], ["Si", 0.1667, 0.6667, 0.1596], ["Si", 0.3333, 0.0, 0.1596], ["Si", 0.1667, 0.1667, 0.1596], ["Si", 0.3333, 0.5, 0.1596], ["Si", 0.5, 0.8333, 0.1596], ["Si", 0.5, 0.3333, 0.1596], ["Si", 0.6667, 0.6667, 0.1596], ["Si", 0.8333, 0.0, 0.1596], ["Si", 0.6667, 0.1667, 0.1596], ["Si", 0.8333, 0.5, 0.1596], ["Si", 0.0, 0.8333, 0.1596], ["Si", 0.0, 0.3333, 0.1596], ["C", 1.0, 0.5, 0.1728], ["C", 0.1667, 0.8333, 0.1728], ["C", 0.0, 0.0, 0.1728], ["C", 0.1667, 0.3333, 0.1728], ["C", 0.3333, 0.6667, 0.1728], ["C", 0.3333, 0.1667, 0.1728], ["C", 0.5, 0.5, 0.1728], ["C", 0.6667, 0.8333, 0.1728], ["C", 0.5, 1.0, 0.1728], ["C", 0.6667, 0.3333, 0.1728], ["C", 0.8333, 0.6667, 0.1728], ["C", 0.8333, 0.1667, 0.1728], ["Si", 1.0, 0.5, 0.2128], ["Si", 0.1667, 0.8333, 0.2128], ["Si", 0.0, 0.0, 0.2128], ["Si", 0.1667, 0.3333, 0.2128], ["Si", 0.3333, 0.6667, 0.2128], ["Si", 0.3333, 0.1667, 0.2128], ["Si", 0.5, 0.5, 0.2128], ["Si", 0.6667, 0.8333, 0.2128], ["Si", 0.5, 1.0, 0.2128], ["Si", 0.6667, 0.3333, 0.2128], ["Si", 0.8333, 0.6667, 0.2128], ["Si", 0.8333, 0.1667, 0.2128], ["C", 0.1667, 0.6667, 0.2261], ["C", 0.3333, 0.0, 0.2261], ["C", 0.1667, 0.1667, 0.2261], ["C", 0.3333, 0.5, 0.2261], ["C", 0.5, 0.8333, 0.2261], ["C", 0.5, 0.3333, 0.2261], ["C", 0.6667, 0.6667, 0.2261], ["C", 0.8333, 0.0, 0.2261], ["C", 0.6667, 0.1667, 0.2261], ["C", 0.8333, 0.5, 0.2261], ["C", 0.0, 0.8333, 0.2261], ["C", 0.0, 0.3333, 0.2261], ["H", 0.1667, 0.6667, 0.2487], ["H", 0.3333, 0.0, 0.2487], ["H", 0.1667, 0.1667, 0.2487], ["H", 0.3333, 0.5, 0.2487], ["H", 0.5, 0.8333, 0.2487], ["H", 0.5, 0.3333, 0.2487], ["H", 0.6667, 0.6667, 0.2487], ["H", 0.8333, 0.0, 0.2487], ["H", 0.6667, 0.1667, 0.2487], ["H", 0.8333, 0.5, 0.2487], ["H", 0.0, 0.8333, 0.2487], ["H", 0.0, 0.3333, 0.2487], ["Zn", 0.8338, 0.8381, 0.6386], ["O", 0.8198, 0.9229, 0.7767], ["O", 0.2166, 0.6911, 0.9145], ["O", 0.6727, 0.8602, 0.6146], ["O", 0.3338, 0.0288, 0.8153], ["O", 0.653, 0.1727, 0.6561], ["Al", 0.3284, 0.9468, 0.8489], ["Al", 0.4654, 0.9916, 0.799], ["O", 0.4584, 0.0756, 0.7645], ["Al", 0.3155, 0.6821, 0.7583], ["O", 0.3533, 0.3451, 0.8253], ["O", 0.0008, 0.025, 0.9629], ["O", 0.1859, 0.1693, 0.6531], ["O", 0.4722, 0.3142, 0.6546], ["Zn", 0.2367, 0.5385, 0.9354], ["Zn", 0.6698, 0.6677, 0.9449], ["O", 0.007, 0.5051, 0.6138], ["O", 0.022, 0.8398, 0.6572], ["O", 0.7024, 0.364, 0.8098], ["O", 0.4307, 0.8765, 0.8327], ["Zn", 0.4891, 0.6721, 0.6418], ["O", 0.8455, 0.6662, 0.7608], ["Zn", 0.1879, 0.0582, 0.7985], ["Al", 0.6673, 0.0082, 0.6399], ["Zn", 0.6468, 0.8846, 0.7958], ["O", 0.2283, 0.139, 0.76], ["Al", 0.5332, 0.8257, 0.8545], ["O", 0.6579, 0.082, 0.8019], ["O", 0.7026, 0.2191, 0.9099], ["O", 0.8105, 0.1688, 0.6151], ["O", 0.8077, 0.0063, 0.6635], ["O", 0.0147, 0.9901, 0.6138], ["O", 0.3412, 0.7999, 0.7277], ["Zn", 0.0958, 0.4701, 0.7968], ["O", 0.4973, 0.8577, 0.6555], ["O", 0.471, 0.2692, 0.9221], ["Al", 0.9575, 0.4705, 0.6903], ["O", 0.8139, 0.3328, 0.7097], ["O", 0.7972, 0.6863, 0.8611], ["Zn", 0.5303, 0.5533, 0.7341], ["Al", 0.8212, 0.5136, 0.95], ["O", 0.8448, 0.6757, 0.967], ["Al", 0.3239, 0.3395, 0.6352], ["O", 0.6694, 0.8212, 0.9636], ["O", 0.4741, 0.4898, 0.614], ["O", 0.4504, 0.0959, 0.8712], ["Al", 0.7655, 0.2466, 0.8204], ["O", 0.6813, 0.7517, 0.7258], ["Al", 0.4876, 0.9586, 0.742], ["O", 0.5713, 0.925, 0.8845], ["Zn", 0.998, 0.6385, 0.7481], ["Al", 0.4951, 0.1733, 0.6366], ["O", 0.9754, 0.5076, 0.9632], ["Zn", 0.0122, 0.1759, 0.6675], ["O", 0.1742, 0.3516, 0.613], ["Al", 0.3378, 0.8465, 0.6377], ["O", 0.0205, 0.8217, 0.9046], ["Zn", 0.4111, 0.4782, 0.788], ["O", 0.1744, 0.3819, 0.8629], ["Al", 0.3912, 0.3415, 0.9441], ["O", 0.322, 0.6731, 0.6136], ["Zn", 0.5514, 0.3741, 0.8301], ["O", 0.9302, 0.5309, 0.8869], ["Al", 0.8274, 0.8159, 0.7497], ["Zn", 0.5885, 0.5048, 0.6707], ["O", 0.4644, 0.8472, 0.7747], ["O", 0.9845, 0.1918, 0.7509], ["O", 0.3223, 0.1915, 0.9667], ["O", 0.1273, 0.5022, 0.7041], ["Al", 0.0883, 0.1228, 0.7362], ["O", 0.3689, 0.5548, 0.7532], ["Zn", 0.5778, 0.1831, 0.9412], ["Al", 0.7637, 0.5398, 0.8849], ["O", 0.8399, 0.1709, 0.9648], ["O", 0.3367, 0.1688, 0.612], ["O", 0.3335, 0.6734, 0.9652], ["Zn", 0.7055, 0.5019, 0.7825], ["Zn", 0.8388, 0.1963, 0.7307], ["O", 0.1471, 0.2159, 0.7042], ["Al", 0.1872, 0.3096, 0.8955], ["O", 0.1752, 0.6807, 0.6545], ["O", 0.149, 0.3305, 0.9653], ["Zn", 0.0288, 0.8772, 0.9424], ["O", 0.6094, 0.5751, 0.8093], ["Al", 0.1579, 0.4946, 0.6375], ["O", 0.1653, 0.8482, 0.9647], ["Al", 0.9977, 0.6681, 0.6387], ["Zn", 0.26, 0.439, 0.7], ["Zn", 0.2184, 0.7086, 0.6966], ["O", 0.8616, 0.6747, 0.6146], ["O", 0.6848, 0.8538, 0.8337], ["O", 0.9904, 0.351, 0.6573], ["Zn", 0.6844, 0.8576, 0.6925], ["O", 0.0156, 0.2397, 0.9123], ["Zn", 0.6164, 0.1868, 0.6976], ["Al", 0.4421, 0.2457, 0.8865], ["O", 0.5029, 0.4972, 0.9652], ["Al", 0.9917, 0.1847, 0.9485], ["O", 0.5923, 0.4014, 0.8704], ["O", 0.6787, 0.3558, 0.9664], ["O", 0.738, 0.557, 0.9213], ["Al", 0.6233, 0.1047, 0.881], ["O", 0.2583, 0.2014, 0.8823], ["O", 0.4435, 0.4436, 0.7009], ["O", 0.3325, 0.0069, 0.6518], ["Al", 0.1686, 0.0047, 0.637], ["O", 0.006, 0.6556, 0.7073], ["O", 0.8712, 0.5021, 0.6588], ["Zn", 0.893, 0.3266, 0.8914], ["O", 0.0538, 0.0123, 0.8296], ["O", 0.938, 0.2924, 0.8063], ["O", 0.6662, 0.3197, 0.614], ["Al", 0.658, 0.6802, 0.84], ["Al", 0.4186, 0.2061, 0.7501], ["O", 0.4964, 0.0059, 0.613], ["O", 0.982, 0.932, 0.7276], ["O", 0.3158, 0.4206, 0.9204], ["Al", 0.0909, 0.708, 0.8933], ["Zn", 0.9962, 0.8245, 0.697], ["O", 0.1346, 0.6174, 0.7692], ["Zn", 0.3329, 0.2261, 0.6893], ["O", 0.6673, 0.7022, 0.6629], ["O", 0.5157, 0.3912, 0.7609], ["O", 0.4808, 0.6336, 0.8564], ["Zn", 0.9979, 0.8639, 0.8612], ["O", 0.7635, 0.2168, 0.8568], ["O", 0.3049, 0.4839, 0.6556], ["O", 0.2872, 0.5467, 0.8094], ["O", 0.6418, 0.0351, 0.7207], ["Al", 0.8228, 0.3305, 0.6382], ["Zn", 0.9102, 0.1202, 0.7887], ["O", 0.1605, 0.8131, 0.8612], ["O", 0.1705, 0.836, 0.6132], ["Zn", 0.3217, 0.8318, 0.9449], ["Al", 0.3236, 0.4887, 0.8411], ["O", 0.4416, 0.1713, 0.7142], ["Zn", 0.1754, 0.1963, 0.845], ["O", 0.486, 0.0046, 0.9632]]}, "structure_after_r2scan": {"lattice_angstrom": [[9.228, 5.328, 0.0], [-9.228, 5.328, 0.0], [0.0, 0.0, 47.328]], "sites_fractional": [["Si", 0.0006, 0.4996, 0.5784], ["Si", 0.1666, 0.8313, 0.5782], ["Si", 0.0021, 0.9966, 0.5797], ["Si", 0.1668, 0.3342, 0.5786], ["Si", 0.3318, 0.6648, 0.5786], ["Si", 0.334, 0.1655, 0.5775], ["Si", 0.4969, 0.4969, 0.5802], ["Si", 0.6674, 0.8358, 0.58], ["Si", 0.4997, 0.9994, 0.5779], ["Si", 0.6666, 0.33, 0.5792], ["Si", 0.8374, 0.6649, 0.5804], ["Si", 0.8308, 0.1646, 0.5799], ["C", 0.1662, 0.6653, 0.5653], ["C", 0.3328, 0.9981, 0.5652], ["C", 0.1664, 0.1662, 0.5661], ["C", 0.3335, 0.5, 0.5654], ["C", 0.4997, 0.832, 0.5661], ["C", 0.5016, 0.3332, 0.566], ["C", 0.6678, 0.6662, 0.5682], ["C", 0.8356, 0.0003, 0.5668], ["C", 0.6664, 0.1647, 0.5653], ["C", 0.8329, 0.4977, 0.5663], ["C", 0.0004, 0.8312, 0.5655], ["C", 0.9982, 0.3314, 0.5663], ["Si", 0.1664, 0.6663, 0.5256], ["Si", 0.3331, 0.9995, 0.5255], ["Si", 0.1663, 0.1665, 0.5259], ["Si", 0.3336, 0.5002, 0.5258], ["Si", 0.4999, 0.8329, 0.5259], ["Si", 0.5006, 0.3336, 0.526], ["Si", 0.6669, 0.6666, 0.5268], ["Si", 0.8339, 0.0002, 0.5263], ["Si", 0.6667, 0.1663, 0.5257], ["Si", 0.833, 0.4996, 0.5261], ["Si", 0.9999, 0.8327, 0.5259], ["Si", 0.9993, 0.3327, 0.526], ["C", 0.1667, 0.5, 0.5126], ["C", 0.3333, 0.8333, 0.5126], ["C", 0.1667, 1.0, 0.5126], ["C", 0.3333, 0.3333, 0.5126], ["C", 0.5, 0.6667, 0.5126], ["C", 0.5, 0.1667, 0.5126], ["C", 0.6667, 0.5, 0.5126], ["C", 0.8333, 0.8333, 0.5126], ["C", 0.6667, 1.0, 0.5126], ["C", 0.8333, 0.3333, 0.5126], ["C", 0.0, 0.6667, 0.5126], ["C", 0.0, 0.1667, 0.5126], ["Si", 0.1667, 0.5, 0.4726], ["Si", 0.3333, 0.8333, 0.4726], ["Si", 0.1667, 1.0, 0.4726], ["Si", 0.3333, 0.3333, 0.4726], ["Si", 0.5, 0.6667, 0.4726], ["Si", 0.5, 0.1667, 0.4726], ["Si", 0.6667, 0.5, 0.4726], ["Si", 0.8333, 0.8333, 0.4726], ["Si", 0.6667, 1.0, 0.4726], ["Si", 0.8333, 0.3333, 0.4726], ["Si", 0.0, 0.6667, 0.4726], ["Si", 0.0, 0.1667, 0.4726], ["C", 0.1667, 0.6667, 0.4593], ["C", 0.3333, 0.0, 0.4593], ["C", 0.1667, 0.1667, 0.4593], ["C", 0.3333, 0.5, 0.4593], ["C", 0.5, 0.8333, 0.4593], ["C", 0.5, 0.3333, 0.4593], ["C", 0.6667, 0.6667, 0.4593], ["C", 0.8333, 0.0, 0.4593], ["C", 0.6667, 0.1667, 0.4593], ["C", 0.8333, 0.5, 0.4593], ["C", 0.0, 0.8333, 0.4593], ["C", 0.0, 0.3333, 0.4593], ["Si", 0.1667, 0.6667, 0.4194], ["Si", 0.3333, 0.0, 0.4194], ["Si", 0.1667, 0.1667, 0.4194], ["Si", 0.3333, 0.5, 0.4194], ["Si", 0.5, 0.8333, 0.4194], ["Si", 0.5, 0.3333, 0.4194], ["Si", 0.6667, 0.6667, 0.4194], ["Si", 0.8333, 0.0, 0.4194], ["Si", 0.6667, 0.1667, 0.4194], ["Si", 0.8333, 0.5, 0.4194], ["Si", 0.0, 0.8333, 0.4194], ["Si", 0.0, 0.3333, 0.4194], ["C", 1.0, 0.5, 0.4062], ["C", 0.1667, 0.8333, 0.4062], ["C", 0.0, 0.0, 0.4062], ["C", 0.1667, 0.3333, 0.4062], ["C", 0.3333, 0.6667, 0.4062], ["C", 0.3333, 0.1667, 0.4062], ["C", 0.5, 0.5, 0.4062], ["C", 0.6667, 0.8333, 0.4062], ["C", 0.5, 1.0, 0.4062], ["C", 0.6667, 0.3333, 0.4062], ["C", 0.8333, 0.6667, 0.4062], ["C", 0.8333, 0.1667, 0.4062], ["Si", 1.0, 0.5, 0.3662], ["Si", 0.1667, 0.8333, 0.3662], ["Si", 0.0, 0.0, 0.3662], ["Si", 0.1667, 0.3333, 0.3662], ["Si", 0.3333, 0.6667, 0.3662], ["Si", 0.3333, 0.1667, 0.3662], ["Si", 0.5, 0.5, 0.3662], ["Si", 0.6667, 0.8333, 0.3662], ["Si", 0.5, 1.0, 0.3662], ["Si", 0.6667, 0.3333, 0.3662], ["Si", 0.8333, 0.6667, 0.3662], ["Si", 0.8333, 0.1667, 0.3662], ["C", 0.1667, 0.6667, 0.3529], ["C", 0.3333, 0.0, 0.3529], ["C", 0.1667, 0.1667, 0.3529], ["C", 0.3333, 0.5, 0.3529], ["C", 0.5, 0.8333, 0.3529], ["C", 0.5, 0.3333, 0.3529], ["C", 0.6667, 0.6667, 0.3529], ["C", 0.8333, 0.0, 0.3529], ["C", 0.6667, 0.1667, 0.3529], ["C", 0.8333, 0.5, 0.3529], ["C", 0.0, 0.8333, 0.3529], ["C", 0.0, 0.3333, 0.3529], ["H", 0.1667, 0.6667, 0.3303], ["H", 0.3333, 0.0, 0.3303], ["H", 0.1667, 0.1667, 0.3303], ["H", 0.3333, 0.5, 0.3303], ["H", 0.5, 0.8333, 0.3303], ["H", 0.5, 0.3333, 0.3303], ["H", 0.6667, 0.6667, 0.3303], ["H", 0.8333, 0.0, 0.3303], ["H", 0.6667, 0.1667, 0.3303], ["H", 0.8333, 0.5, 0.3303], ["H", 0.0, 0.8333, 0.3303], ["H", 0.0, 0.3333, 0.3303], ["Si", 0.9977, 0.5016, 0.9988], ["Si", 0.1678, 0.8358, 0.9996], ["Si", 0.9995, 0.0037, 0.9992], ["Si", 0.1634, 0.3344, 0.0003], ["Si", 0.3349, 0.6659, 0.0003], ["Si", 0.3306, 0.169, 0.0004], ["Si", 0.5017, 0.498, 0.0004], ["Si", 0.6665, 0.831, 0.9977], ["Si", 0.4971, 0.9985, 0.9988], ["Si", 0.6679, 0.3349, 0.0014], ["Si", 0.8357, 0.6701, 0.0022], ["Si", 0.833, 0.1667, 0.9993], ["C", 0.1664, 0.6671, 0.0125], ["C", 0.333, 0.0019, 0.0129], ["C", 0.1636, 0.1678, 0.0135], ["C", 0.3338, 0.4984, 0.0128], ["C", 0.5012, 0.8342, 0.0124], ["C", 0.5002, 0.3326, 0.0139], ["C", 0.6663, 0.6664, 0.0133], ["C", 0.8319, 0.9992, 0.0124], ["C", 0.6655, 0.1655, 0.0123], ["C", 0.834, 0.5021, 0.0142], ["C", 0.002, 0.8382, 0.0129], ["C", 0.9979, 0.3357, 0.0131], ["Si", 0.1663, 0.6665, 0.0527], ["Si", 0.3334, 0.0002, 0.0529], ["Si", 0.1655, 0.1665, 0.0532], ["Si", 0.3333, 0.4994, 0.053], ["Si", 0.5007, 0.8339, 0.0526], ["Si", 0.5, 0.3331, 0.0534], ["Si", 0.6662, 0.6666, 0.0531], ["Si", 0.833, 0.9996, 0.0526], ["Si", 0.6662, 0.1658, 0.0528], ["Si", 0.8336, 0.5002, 0.0536], ["Si", 0.0008, 0.835, 0.0531], ["Si", 0.9995, 0.3339, 0.0529], ["C", 0.1667, 0.5, 0.0664], ["C", 0.3333, 0.8333, 0.0664], ["C", 0.1667, 1.0, 0.0664], ["C", 0.3333, 0.3333, 0.0664], ["C", 0.5, 0.6667, 0.0664], ["C", 0.5, 0.1667, 0.0664], ["C", 0.6667, 0.5, 0.0664], ["C", 0.8333, 0.8333, 0.0664], ["C", 0.6667, 1.0, 0.0664], ["C", 0.8333, 0.3333, 0.0664], ["C", 0.0, 0.6667, 0.0664], ["C", 0.0, 0.1667, 0.0664], ["Si", 0.1667, 0.5, 0.1064], ["Si", 0.3333, 0.8333, 0.1064], ["Si", 0.1667, 1.0, 0.1064], ["Si", 0.3333, 0.3333, 0.1064], ["Si", 0.5, 0.6667, 0.1064], ["Si", 0.5, 0.1667, 0.1064], ["Si", 0.6667, 0.5, 0.1064], ["Si", 0.8333, 0.8333, 0.1064], ["Si", 0.6667, 1.0, 0.1064], ["Si", 0.8333, 0.3333, 0.1064], ["Si", 0.0, 0.6667, 0.1064], ["Si", 0.0, 0.1667, 0.1064], ["C", 0.1667, 0.6667, 0.1197], ["C", 0.3333, 0.0, 0.1197], ["C", 0.1667, 0.1667, 0.1197], ["C", 0.3333, 0.5, 0.1197], ["C", 0.5, 0.8333, 0.1197], ["C", 0.5, 0.3333, 0.1197], ["C", 0.6667, 0.6667, 0.1197], ["C", 0.8333, 0.0, 0.1197], ["C", 0.6667, 0.1667, 0.1197], ["C", 0.8333, 0.5, 0.1197], ["C", 0.0, 0.8333, 0.1197], ["C", 0.0, 0.3333, 0.1197], ["Si", 0.1667, 0.6667, 0.1596], ["Si", 0.3333, 0.0, 0.1596], ["Si", 0.1667, 0.1667, 0.1596], ["Si", 0.3333, 0.5, 0.1596], ["Si", 0.5, 0.8333, 0.1596], ["Si", 0.5, 0.3333, 0.1596], ["Si", 0.6667, 0.6667, 0.1596], ["Si", 0.8333, 0.0, 0.1596], ["Si", 0.6667, 0.1667, 0.1596], ["Si", 0.8333, 0.5, 0.1596], ["Si", 0.0, 0.8333, 0.1596], ["Si", 0.0, 0.3333, 0.1596], ["C", 1.0, 0.5, 0.1728], ["C", 0.1667, 0.8333, 0.1728], ["C", 0.0, 0.0, 0.1728], ["C", 0.1667, 0.3333, 0.1728], ["C", 0.3333, 0.6667, 0.1728], ["C", 0.3333, 0.1667, 0.1728], ["C", 0.5, 0.5, 0.1728], ["C", 0.6667, 0.8333, 0.1728], ["C", 0.5, 1.0, 0.1728], ["C", 0.6667, 0.3333, 0.1728], ["C", 0.8333, 0.6667, 0.1728], ["C", 0.8333, 0.1667, 0.1728], ["Si", 1.0, 0.5, 0.2128], ["Si", 0.1667, 0.8333, 0.2128], ["Si", 0.0, 0.0, 0.2128], ["Si", 0.1667, 0.3333, 0.2128], ["Si", 0.3333, 0.6667, 0.2128], ["Si", 0.3333, 0.1667, 0.2128], ["Si", 0.5, 0.5, 0.2128], ["Si", 0.6667, 0.8333, 0.2128], ["Si", 0.5, 1.0, 0.2128], ["Si", 0.6667, 0.3333, 0.2128], ["Si", 0.8333, 0.6667, 0.2128], ["Si", 0.8333, 0.1667, 0.2128], ["C", 0.1667, 0.6667, 0.2261], ["C", 0.3333, 0.0, 0.2261], ["C", 0.1667, 0.1667, 0.2261], ["C", 0.3333, 0.5, 0.2261], ["C", 0.5, 0.8333, 0.2261], ["C", 0.5, 0.3333, 0.2261], ["C", 0.6667, 0.6667, 0.2261], ["C", 0.8333, 0.0, 0.2261], ["C", 0.6667, 0.1667, 0.2261], ["C", 0.8333, 0.5, 0.2261], ["C", 0.0, 0.8333, 0.2261], ["C", 0.0, 0.3333, 0.2261], ["H", 0.1667, 0.6667, 0.2487], ["H", 0.3333, 0.0, 0.2487], ["H", 0.1667, 0.1667, 0.2487], ["H", 0.3333, 0.5, 0.2487], ["H", 0.5, 0.8333, 0.2487], ["H", 0.5, 0.3333, 0.2487], ["H", 0.6667, 0.6667, 0.2487], ["H", 0.8333, 0.0, 0.2487], ["H", 0.6667, 0.1667, 0.2487], ["H", 0.8333, 0.5, 0.2487], ["H", 0.0, 0.8333, 0.2487], ["H", 0.0, 0.3333, 0.2487], ["Zn", 0.8331, 0.8274, 0.6381], ["O", 0.8449, 0.8904, 0.778], ["O", 0.2261, 0.6679, 0.9163], ["O", 0.6703, 0.854, 0.6147], ["O", 0.3563, 0.997, 0.816], ["O", 0.6556, 0.1617, 0.6555], ["Al", 0.3448, 0.9126, 0.8496], ["Al", 0.4845, 0.9563, 0.7994], ["O", 0.4821, 0.043, 0.7649], ["Al", 0.3375, 0.6503, 0.7578], ["O", 0.3724, 0.3068, 0.8258], ["O", 0.0037, 0.0177, 0.9629], ["O", 0.1799, 0.1628, 0.6523], ["O", 0.4752, 0.3022, 0.6544], ["Zn", 0.2489, 0.5174, 0.9378], ["Zn", 0.6738, 0.6623, 0.9454], ["O", 0.0044, 0.5018, 0.6139], ["O", 0.0231, 0.8276, 0.6573], ["O", 0.7236, 0.3314, 0.8098], ["O", 0.4438, 0.8387, 0.8328], ["Zn", 0.4912, 0.6639, 0.6435], ["O", 0.8704, 0.6361, 0.7615], ["Zn", 0.2097, 0.0279, 0.8002], ["Al", 0.6629, 0.9953, 0.6396], ["Zn", 0.6671, 0.8499, 0.7952], ["O", 0.2544, 0.1093, 0.7627], ["Al", 0.5501, 0.7912, 0.8541], ["O", 0.6766, 0.0465, 0.8029], ["O", 0.7151, 0.1859, 0.91], ["O", 0.8155, 0.1648, 0.6151], ["O", 0.8062, 0.9965, 0.6626], ["O", 0.0111, 0.9834, 0.6142], ["O", 0.3637, 0.7697, 0.7274], ["Zn", 0.1161, 0.4333, 0.7955], ["O", 0.4921, 0.8475, 0.6553], ["O", 0.4897, 0.2487, 0.9228], ["Al", 0.9712, 0.4504, 0.6891], ["O", 0.8342, 0.3065, 0.7093], ["O", 0.8134, 0.6561, 0.861], ["Zn", 0.5597, 0.5344, 0.7336], ["Al", 0.8256, 0.5088, 0.9507], ["O", 0.8464, 0.6709, 0.967], ["Al", 0.3266, 0.3308, 0.6359], ["O", 0.6719, 0.817, 0.9637], ["O", 0.4752, 0.482, 0.6144], ["O", 0.4637, 0.0628, 0.8723], ["Al", 0.7857, 0.2132, 0.8206], ["O", 0.7142, 0.7329, 0.726], ["Al", 0.511, 0.928, 0.7418], ["O", 0.5897, 0.8931, 0.8837], ["Zn", 0.0226, 0.6092, 0.7475], ["Al", 0.495, 0.1613, 0.636], ["O", 0.9782, 0.504, 0.9641], ["Zn", 0.9997, 0.1616, 0.6546], ["O", 0.1737, 0.3475, 0.6132], ["Al", 0.3339, 0.8366, 0.6376], ["O", 0.0342, 0.802, 0.9052], ["Zn", 0.431, 0.4401, 0.7868], ["O", 0.1941, 0.3511, 0.8623], ["Al", 0.4152, 0.3302, 0.9436], ["O", 0.3193, 0.6645, 0.6137], ["Zn", 0.5717, 0.3394, 0.8302], ["O", 0.9382, 0.5057, 0.8895], ["Al", 0.8573, 0.7889, 0.7502], ["Zn", 0.6093, 0.4984, 0.6681], ["O", 0.4861, 0.8144, 0.7745], ["O", 0.0057, 0.1583, 0.7501], ["O", 0.3251, 0.1863, 0.9667], ["O", 0.1398, 0.4757, 0.7039], ["Al", 0.1214, 0.097, 0.7374], ["O", 0.3925, 0.5248, 0.7525], ["Zn", 0.6046, 0.1688, 0.9424], ["Al", 0.7722, 0.5137, 0.8859], ["O", 0.8436, 0.1666, 0.9649], ["O", 0.3359, 0.1617, 0.6123], ["O", 0.3392, 0.6634, 0.9661], ["Zn", 0.7299, 0.4715, 0.7827], ["Zn", 0.8727, 0.1761, 0.7282], ["O", 0.205, 0.2022, 0.7086], ["Al", 0.2025, 0.2875, 0.8962], ["O", 0.1756, 0.6675, 0.6548], ["O", 0.1468, 0.329, 0.9654], ["Zn", 0.0354, 0.87, 0.9421], ["O", 0.6286, 0.5397, 0.8092], ["Al", 0.1667, 0.4929, 0.6369], ["O", 0.169, 0.841, 0.965], ["Al", 0.9958, 0.656, 0.6386], ["Zn", 0.2736, 0.4094, 0.7005], ["Zn", 0.2364, 0.6828, 0.6963], ["O", 0.8598, 0.6673, 0.6149], ["O", 0.7016, 0.8205, 0.8333], ["O", 0.9937, 0.3472, 0.656], ["Zn", 0.704, 0.8491, 0.6948], ["O", 0.0288, 0.2256, 0.9122], ["Zn", 0.6385, 0.1601, 0.6974], ["Al", 0.4563, 0.2147, 0.8875], ["O", 0.5106, 0.4893, 0.9653], ["Al", 0.9953, 0.1766, 0.9487], ["O", 0.6062, 0.3692, 0.8709], ["O", 0.683, 0.3486, 0.9665], ["O", 0.7424, 0.5451, 0.9213], ["Al", 0.6388, 0.0724, 0.8811], ["O", 0.2725, 0.1744, 0.8844], ["O", 0.4752, 0.4408, 0.6996], ["O", 0.3315, 0.9987, 0.6522], ["Al", 0.1678, 0.9974, 0.6376], ["O", 0.0238, 0.6334, 0.7071], ["O", 0.8689, 0.4905, 0.6597], ["Zn", 0.904, 0.3031, 0.8921], ["O", 0.0745, 0.9808, 0.8308], ["O", 0.9577, 0.258, 0.8062], ["O", 0.6671, 0.3136, 0.6141], ["Al", 0.6764, 0.6479, 0.8394], ["Al", 0.4424, 0.1755, 0.7513], ["O", 0.4962, 0.0013, 0.6132], ["O", 0.0151, 0.9065, 0.7296], ["O", 0.3288, 0.4009, 0.921], ["Al", 0.1013, 0.6833, 0.895], ["Zn", 0.0146, 0.8031, 0.6969], ["O", 0.1568, 0.5853, 0.7689], ["Zn", 0.3775, 0.2223, 0.6916], ["O", 0.6727, 0.6974, 0.6632], ["O", 0.5384, 0.362, 0.7611], ["O", 0.4992, 0.5994, 0.8558], ["Zn", 0.0137, 0.8332, 0.8618], ["O", 0.78, 0.187, 0.8571], ["O", 0.3096, 0.4762, 0.656], ["O", 0.3076, 0.5066, 0.8082], ["O", 0.666, 0.0014, 0.72], ["Al", 0.8222, 0.3244, 0.6374], ["Zn", 0.9281, 0.0883, 0.7879], ["O", 0.1761, 0.7827, 0.8624], ["O", 0.1711, 0.8295, 0.6135], ["Zn", 0.3225, 0.8158, 0.946], ["Al", 0.344, 0.4522, 0.8403], ["O", 0.4702, 0.1458, 0.7155], ["Zn", 0.1916, 0.1637, 0.8467], ["O", 0.4883, 0.994, 0.9639]]}, "definitions": "The barrier for holes is the channel's valence edge less the insulator's, and that for electrons is the insulator's conduction edge less the channel's. By our own rule, the glass's valence edge passes over one filled level for every 20 anions, which in oxides usually puts it 0.2 to 0.7 eV under the highest, and with nitrogen can put it further. Its conduction edge passes over up to as many empty levels that are spread over fewer than ten atoms.", "run_times": ["r²SCAN and HSE06 on the channel's crystal (8 atoms): 8 s on 16 vCPUs (Intel Xeon).", "melt, quench and vibrations of the glass with PET-MAD, 6 runs (135 atoms): 1,698 to 4,208 s each on 4 vCPUs (AMD EPYC, Intel Xeon).", "r²SCAN relaxation of the glass in the DFT code, 6 runs (135 atoms): 118 to 865 s each on 16 vCPUs (AMD EPYC, Intel Xeon).", "levels of the glass in the DFT code, once with HSE06 and twice with dielectric-dependent PBE0, 6 runs (135 atoms): 339 to 530 s each on 16 vCPUs (AMD EPYC).", "melt and quench of the insulator on the channel with PET-MAD, 10 runs (306 atoms): 753 to 2,577 s each on 16 vCPUs (AMD EPYC, Intel Xeon).", "r²SCAN relaxation of the stack in the DFT code, 10 runs (402 atoms): 156 to 491 s each on 16 vCPUs (AMD EPYC, Intel Xeon)."]}